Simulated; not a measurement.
{"formula": "Ca2PdGa7", "space_group": "P-4m2", "property": "orbital make-up of the electronic states", "method": {"name": "r²SCAN, with Löwdin's projections of the states", "program": "our DFT code", "known_error": "In our tests on 61 crystals, our DFT code and VASP agreed within 0.05 eV on a centre and 1 point on a share nine times in ten, but another choice of orbitals often changes a share by 10 to 60% of itself, and typically moves a centre by 0.1 eV, or by 0.3 for an early metal's d and 0.7 for a metal's p."}, "notes": ["Our DFT code projects the states on free atoms' orbitals, made orthogonal by Löwdin's method, and our own script averages over energy, so counts and shares are approximate.", "A shell's centre is the mean energy of the middle 80% of its filled states, over all its element's atoms, and its marks are the means around their 10% and 90% points. Its count includes its share of the bonds, so a formally empty shell has one too.", "Energies are from the Fermi level, and states are counted down to −12 eV, or −17 for Ga 4s and Ga 4p. A shell may have gaps between its marks, so its centre is a mean and needn't be a level. Weight in a distant band can pull a mark far out, and the centre too.", "Densities of states are of both spins, and are converged to about 5%, except beside narrow peaks and in dips. Those at the Fermi level are averaged over about 0.1 eV, so beside a steep edge they take in its tail.", "The rest of the states lies in shells that aren't named, such as most elements' outer s, or in no orbital, as between the atoms. Most metals' empty p shells aren't projected on, so their neighbours' counts and shares take in part of that weight.", "The empty d shell of Ca is projected on for the shares, and not for the counts.", "The d shell of Ca is wide enough to take in part of the neighbours' states, so its weight at the Fermi level can be too high."], "structure": {"cell": {"a": 4.217, "c": 10.858}, "sites": [["Ca", "2g", 0, 0.5, 0.2426], ["Pd", "1a", 0, 0, 0], ["Ga", "1b", 0.5, 0.5, 0], ["Ga", "1c", 0.5, 0.5, 0.5], ["Ga", "1d", 0, 0, 0.5], ["Ga", "2g", 0, 0.5, 0.6399], ["Ga", "2g", 0, 0.5, 0.868]], "relaxed_in": "r²SCAN", "starting_structure": "a calculated one from the Alexandria database"}, "values": {"filled_shells": {"Pd 4d": {"electrons_per_atom": 9.3, "centre_eV": -3.22, "lower_mark_eV": -4.5, "upper_mark_eV": -1.7}, "Ga 4s": {"electrons_per_atom": 1.1, "centre_eV": -6.8, "lower_mark_eV": -10.0, "upper_mark_eV": -2.1}, "Ga 4p": {"electrons_per_atom": 2.4, "centre_eV": -3.42, "lower_mark_eV": -8.2, "upper_mark_eV": -0.7}}, "states_at_the_fermi_level_per_eV_per_atom": 0.29, "mean_states_per_eV_per_atom_in_ranges_from_the_fermi_level": {"−1.5 to 0 eV": 0.38, "−0.3 to 0 eV": 0.31, "0 to 0.3 eV": 0.25, "0 to 1.5 eV": 0.26}, "shares_at_the_fermi_level_percent": {"Ga 4p": 59, "Ca 3d": 16, "Ga 4s": 12, "Pd 4d": 8, "the rest": 5}, "states_at_the_fermi_level_per_eV_per_atom_of_its_element": {"Ca 3d": 0.23, "Pd 4d": 0.23, "Ga 4s": 0.05, "Ga 4p": 0.25}}, "ground_state": {"method": "r²SCAN", "program": "our DFT code", "energy_above_hull_meV_per_atom": 18, "magnetic_order": "none"}, "notes_on_the_results": {"notes": ["Within 1.5 eV of the Fermi level the density of states, per eV and atom and averaged over about 0.1 eV, is highest (0.48) at −0.75 eV. Within 1.5 eV of the Fermi level it is lowest (0.21) at +1.20 eV."]}, "run_times": {"this_property": ["Our DFT code, r²SCAN single point with density of states, 2 runs (10 atoms, 324 k-points, 1,536-point k-mesh for the density of states): 28 to 35 s each on 16 vCPUs (AMD EPYC).", "Of these, the runs added for the analysis of the shells (methods run: r²SCAN) used 9.3 vCPU-minutes.", "Of these, the runs added for the analysis of the Fermi level (methods run: r²SCAN) used 7.5 vCPU-minutes.", "A calculation may also rest on runs that weren't added for it."]}}